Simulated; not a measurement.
{"series": "A molecule parts over two of the surface's atoms (the proton's relay: none; the surface: GaN(10-10), with one NH₂ on each top Ga and one H on each top N; the atoms to which its halves are drawn: Ga and NH)", "what_changes": "the etchant", "about": "These values are gathered from the members' own records, and the series may have further members that aren't given here. A pair of members is compared in the methods that have both. The methods disagree on it if two put it in opposite orders, each by more than any stated margin, and it's otherwise too close to tell if one is within that margin. Signs are counted likewise. A percentage is null where the mean size is within the margin. Agreement between methods doesn't show that they're right.", "quantities": [{"quantity": "the largest rise on the whole way from the reactants to the products, any desorption included, in eV"}, {"quantity": "the saddle's energy from the gas, in eV"}, {"quantity": "the reaction energy, in eV", "methods_and_checks": ["Plane-wave PAW DFT on slabs in VASP 6.6.1, with no zero-point terms. A learned potential proposed the structures, r²SCAN+rVV10 converged them, and any other method is a single point on those. This sort of step hasn't been checked against measurements. Where 17 saddles from the same search were set against experiments, mostly for small molecules on silicon and metals, r²SCAN+rVV10's energy from the gas was off by 0.38 eV on average (70% of their mean size), and too low in 16. These checks, and any counts of repeated searches, are from calculations in our DFT code, another code. The quickest 26 of 28 steps that were searched afresh in both codes had the same sort of outcome, though in one a search found only a part of the path. Their r²SCAN+rVV10 barriers and other energies differed by a mean 0.018 eV (under 2%), and by at most 0.05 eV but for two reaction energies (0.13 and 0.28 eV), whose searches probably found different products. The other 2 weren't compared. RPBE has no dispersion term, so can put a state that dispersion binds, as it does a large adsorbed molecule, far too high. The methods' agreement is therefore also counted without it."], "members": [{"member": "HBr", "note": "Its own record lists a doubt. Its path ends as Br (held as an anion, with a Bader charge of -0.8, near the surface but with no covalent bond to it) + *NH–H.", "r²SCAN+rVV10": 0.53, "HSE06-D3(BJ)": 0.46, "rev-vdW-DF2": 0.59, "RPBE": 1.21}, {"member": "HCl", "note": "Its own record lists a doubt. Its path ends as Cl (on 1 Ga) + *NH–H.", "r²SCAN+rVV10": 0.87, "HSE06-D3(BJ)": 0.86, "rev-vdW-DF2": 0.92, "RPBE": 1.57}, {"member": "HF", "note": "Other bonds changed too, so its value isn't this step's."}, {"member": "HI", "note": "Other bonds changed too, so its value isn't this step's."}], "agreement": {"margin": 0.03, "all methods but RPBE": {"on_each_member's_sign": {"agree": 2, "disagree": 0}, "on_each_pair's_order": {"agree": 1, "disagree": 0}}, "all methods": {"on_each_member's_sign": {"agree": 2, "disagree": 0}, "on_each_pair's_order": {"agree": 1, "disagree": 0}}, "HSE06-D3(BJ) against r²SCAN+rVV10": {"on_each_member's_sign": {"agree": 2, "disagree": 0}, "on_each_pair's_order": {"agree": 1, "disagree": 0}, "mean_difference": -0.04, "mean_absolute_difference_as_percent_of_the_mean_size": 5.7, "mean_absolute_difference_in_changes_between_members_as_percent_of_their_mean_size": 17.6}, "rev-vdW-DF2 against r²SCAN+rVV10": {"on_each_member's_sign": {"agree": 2, "disagree": 0}, "on_each_pair's_order": {"agree": 1, "disagree": 0}, "mean_difference": 0.055, "mean_absolute_difference_as_percent_of_the_mean_size": 7.9, "mean_absolute_difference_in_changes_between_members_as_percent_of_their_mean_size": 2.9}, "RPBE against r²SCAN+rVV10": {"on_each_member's_sign": {"agree": 2, "disagree": 0}, "on_each_pair's_order": {"agree": 1, "disagree": 0}, "mean_difference": 0.69, "mean_absolute_difference_as_percent_of_the_mean_size": 98.6, "mean_absolute_difference_in_changes_between_members_as_percent_of_their_mean_size": 5.9}}}]}